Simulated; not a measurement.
{"formula": "CuZn7", "space_group": "Fm-3m", "property": "Bader charges", "method": {"name": "r²SCAN, with Bader's analysis of the density", "program": "our DFT code", "known_error": "In our tests on over 100 crystals, our DFT code's and VASP's mean charges of an element differed by 0.01 e in the median, and by about 0.3 e at most, in perchlorates, where our DFT code's match a calculation with all the electrons."}, "notes": ["A Bader charge is not an oxidation state: in a salt it's usually smaller, and in an alloy it also counts how the atoms share the space.", "Our own script averages the atoms' charges, and gives any maximum of the density on a bond between two like atoms of a non-metal or metalloid to those atoms.", "Electrons between the atoms, as in an electride, count as an atom's unless the density has a maximum there."], "structure": {"cell": {"a": 7.587}, "sites": [["Cu", "4a", 0, 0, 0], ["Zn", "4b", 0.5, 0.5, 0.5], ["Zn", "24d", 0, 0.25, 0.25]], "relaxed_in": "r²SCAN", "starting_structure": "a calculated one from the Alexandria database"}, "values": {"mean_charges_e": {"Cu": -0.16, "Zn": 0.02}, "mean_basin_volumes_Å3": {"Cu": 13.6, "Zn": 13.7}}, "ground_state": {"method": "r²SCAN", "program": "our DFT code", "energy_above_hull_meV_per_atom": 55, "magnetic_order": "none"}, "notes_on_the_results": {"notes": ["The remaining notes are on the crystal's structure and ground state.", "The crystal lies 55 meV per atom above another structure of this formula, one from Alexandria in space group P-6m2."]}, "run_times": {"this_property": ["Our DFT code, r²SCAN single point with Bader charges (8 atoms, 9×9×9 k-mesh): 13 s on 4 vCPUs (Intel Xeon)."]}}